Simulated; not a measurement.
{"formula": "CsNpWO6", "space_group": "Imma", "property": "relaxed structure and formation energy", "method": {"name": "r²SCAN", "program": "dft", "known_error": "On compounds of Pa to Cm in our tests, with or without rVV10, it missed over 50 measured formation enthalpies by 0.07 to 0.08 eV per atom and 147 volumes by 2.2% on average."}, "notes": ["A learned potential took the relaxation's first steps, and DFT finished it. No distortion of lower symmetry was looked for, except any that an order of spins or orbitals brings, so the crystal may be unstable against one.", "The values with spin–orbit coupling rest on a further run, with no atom moved and the spins started along c. All the others leave it out. With Pa to Cm we haven't tested the coupling's effect on the formation energy against measurement, and it can differ much between functionals and between programs.", "The hull is built from a list of measured and predicted phases of these elements, in the same method. Most of those were relaxed by a learned potential and then loosely by DFT, which in a few left the potential's cell as it was.", "In our tests the cohesive energies of 22 transition metals missed by 0.4 eV per atom on average, and a compound carries its elements' errors in proportion.", "In our tests the cohesive energies of Th to Cm missed by up to 1 eV per atom.", "A label such as O1 counts that element's sites, in the structure's order.", "The formation energy is relative to bcc Cs, α-Np, bcc W and O₂ molecules.", "Our list of phases has no other structure of this formula, so none was compared.", "A partly filled 5f shell has several states in r²SCAN, and a calculation can end in one that is up to 0.1 eV per atom above the lowest, with another gap and another ranking of the magnetic orders.", "The moments on neptunium are the spins alone, without the orbital moment, which opposes the spin and is usually as large or larger. The real moments on neptunium, and their order, may be quite different, or they may vanish.", "Neptunium has no stable isotope, so this crystal is radioactive.", "Its two gaps alone don't show whether spin–orbit coupling has inverted the bands.", "With spin–orbit coupling a gap in r²SCAN is usually too narrow, unless the bands are inverted, so it needn't be nearer the real one than the gap without.", "r²SCAN can choose the wrong magnetic order, or give one to a crystal that really has none."], "caution": "Some of these results are doubtful; see the notes after them.", "structure": {"cell": {"a": 7.41, "b": 7.811, "c": 10.816}, "sites": [["Cs", "4e", 0, 0.25, 0.6147], ["Np", "4a", 0, 0, 0], ["W", "4c", 0.25, 0.25, 0.25], ["O", "4e", 0, 0.25, 0.2968], ["O", "4e", 0, 0.25, 0.9284], ["O", "16j", 0.2026, 0.0769, 0.13]], "relaxed_in": "r²SCAN", "before_relaxation": {"source": "a calculated one from the Alexandria database", "space_group": "Imma", "cell": {"a": 7.52, "b": 7.837, "c": 10.92}, "sites": [["Cs", "4e", 0, 0.25, 0.6188], ["Np", "4a", 0, 0, 0], ["W", "4c", 0.25, 0.25, 0.25], ["O", "4e", 0, 0.25, 0.2995], ["O", "4e", 0, 0.25, 0.9286], ["O", "16j", 0.2005, 0.0738, 0.129]]}}, "values": {"formation_energy_eV_per_atom": -2.716, "energy_above_hull_meV_per_atom": 39, "cohesive_energy_eV_per_atom": 6.06, "band_gap_eV": 0.34, "gap_is_direct": false, "least_direct_gap_eV": 0.49, "density_g_per_cm3": 6.89, "volume_Å3_per_atom": 17.39, "magnetic_order": "ferromagnetic", "kind_of_order_is_decided_in_this_method": false, "net_moment_μB_per_formula_unit": 2.0, "formation_energy_with_spin_orbit_eV_per_atom": -2.73, "band_gap_with_spin_orbit_eV": 0.15, "dimensions_of_bonding": 3, "is_polar": false, "nearest_neighbours_Å": {"W–O": 1.91, "Np–O": 2.1, "Cs–O": 3.38}, "neighbours": {"Cs": "12 O at 3.38 to 3.73 Å [6 more O at 4.02 to 4.05 Å]", "Np": "6 O (2 at 2.10 and 4 at 2.14 Å) [NpO₆ octahedron]", "W": "6 O (4 at 1.91 and 2 at 1.92 Å) [WO₆ octahedron]", "O1": "2 W at 1.92 Å (149° apart) and 1 Cs at 3.44 Å", "O2": "2 Np at 2.10 Å (137° apart) and 3 Cs (1 at 3.39 and 2 at 3.73 Å)", "O3": "1 W at 1.91 Å, 1 Np at 2.14 Å and 2 Cs at 3.38 and 3.70 Å"}, "shortest_distances_of_other_pairs_Å": {"W–W": 3.7, "Np–W": 3.82, "Np–Np": 3.91}, "lowest_mixture_of_other_formulas": [{"formula": "Cs6W11O36", "space_group": "R-3c", "share_of_atoms": 0.535, "formation_energy_eV_per_atom": -2.405}, {"formula": "Cs2Np2O7", "space_group": "Pbam", "share_of_atoms": 0.278, "formation_energy_eV_per_atom": -2.848, "structure_is_by_analogy": true}, {"formula": "NpO2", "space_group": "Fm-3m", "share_of_atoms": 0.151, "formation_energy_eV_per_atom": -3.689, "structure_is_from": "the Materials Project"}, {"formula": "Np2O5", "space_group": "C2/c", "share_of_atoms": 0.035, "formation_energy_eV_per_atom": -3.315, "structure_is_from": "the Materials Project"}], "energy_above_that_mixture_meV_per_atom": 39}, "notes_on_the_results": {"notes": ["Through its 6 O, Np shares corners with 2 Np (Np–O–Np 137°) and 4 W. Through its 6 O, W shares corners with 4 Np and 2 W (W–O–W 149°). That count leaves out Cs.", "The magnetic order is undecided, since the lowest states are too close to rank with confidence.", "The gap depends on the order: in r²SCAN and on the same k-points, another state, with opposed spins and no net moment, has a gap that is 0.32 eV wider.", "The band gap is indirect, from Γ to the zone-boundary point k = (0, 0, 1). Both edges of the gap belong to the majority spin. The least direct gap within one spin lies at the zone-boundary point k = (0, 0.5, 0.5). r²SCAN puts the filled 5f levels of neptunium too high and the empty ones too low, so the real gap may be much wider than r²SCAN's, as it was by 1.5 to 2 eV in our tests of three dioxides. Here k is in the reciprocal axes of the conventional cell."]}, "run_times": {"relaxation_and_ground_state": ["The learned potential PET-OMat, first guess at the structure, which DFT may not use (18 atoms): 13 s on 4 vCPUs (AMD EPYC).", "r²SCAN single point, 4 runs (18 atoms): from 25 s (72 k-points, light settings) to 81 s (4×4×4 k-mesh, spin-polarised, light settings) on 4 vCPUs (Intel Xeon), summing to 4.1 min.", "r²SCAN single point, 21 runs (spin-polarised): from 23 s (18 atoms, 72 k-points, light settings) to 3.7 min (72 atoms, 16 k-points, light settings) on 16 vCPUs, summing to 33 min.", "r²SCAN relaxation (18 atoms, 72 k-points, spin-polarised, 6 steps): 1.7 min on 16 vCPUs (Intel Xeon).", "r²SCAN single point with band energies, 3 runs (18 atoms, spin-polarised): from 28 s (128 k-points, bands at 14 k-points) to 55 s (128 k-points, bands at 72 k-points) on 16 vCPUs, summing to 1.9 min.", "r²SCAN+SOC single point with band energies, 2 runs (18 atoms, 48 k-points): 2.5 min (bands at 13 k-points) and 6.8 min (with a search for the band edges over many further k-points) on 16 vCPUs (Intel Xeon).", "Together these used 13 vCPU-hours."]}}